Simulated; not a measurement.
{"formula": "NaYbNiWO6", "space_group": "P2_1", "property": "Bader charges", "method": {"name": "r²SCAN+U (U = 2.4 eV on Ni and 3 eV on W), with Bader's analysis of the density", "program": "our DFT code", "known_error": "In our tests on over 100 crystals, our DFT code's and VASP's mean charges of an element differed by 0.01 e in the median, and by about 0.3 e at most, in perchlorates, where our DFT code's match a calculation with all the electrons."}, "notes": ["Sites are numbered by element in the order of the structure's list, and are given only where an element's atoms differ by 0.05 e or more.", "A Bader charge is not an oxidation state: in a salt it's usually smaller, and in an alloy it also counts how the atoms share the space.", "Our own script averages the atoms' charges, and gives any maximum of the density on a bond between two like atoms of a non-metal or metalloid to those atoms.", "The values leave out spin–orbit coupling.", "The remaining notes are on the crystal's structure and ground state.", "r²SCAN binds trivalent Yb too weakly, by about 0.6 eV for each Yb atom beyond its usual error, and divalent YbCl₂ by 0.4, in our tests against measurement. It also puts Yb's filled 4f levels too high, which narrows the gap of a compound of divalent Yb or closes it.", "Beside the open 4f shell of trivalent Ce, Eu or Yb, the gap in r²SCAN+U usually opens at the 4f levels, and was 4 to 8 times too narrow in our tests on five oxides.", "r²SCAN+U can choose the wrong magnetic order, or give one to a crystal that really has none."], "structure": {"cell": {"a": 5.284, "b": 5.485, "c": 7.717, "beta": 89.93}, "sites": [["Na", "2a", 0.2458, 0, -0.0014], ["Yb", "2a", 0.2628, 0.8934, 0.4992], ["Ni", "2a", 0.2496, 0.4549, 0.2509], ["W", "2a", 0.2401, 0.46, 0.7643], ["O", "2a", 0.0583, 0.7832, 0.2218], ["O", "2a", 0.0791, 0.7635, 0.782], ["O", "2a", 0.1397, 0.499, 0.5034], ["O", "2a", 0.3285, 0.4296, 0.9905], ["O", "2a", 0.4353, 0.1781, 0.6829], ["O", "2a", 0.4613, 0.1508, 0.3148]], "relaxed_in": "r²SCAN+U (U = 2.4 eV on Ni and 3 eV on W)", "starting_structure": "a calculated one from the Open Quantum Materials Database"}, "values": {"mean_charges_e": {"Na": 0.89, "Yb": 2.19, "Ni": 1.38, "W": 3.16, "O": -1.27}, "charges_of_unlike_sites_e": {"O1": -1.22, "O2": -1.24, "O3": -1.34, "O4": -1.19, "O5": -1.31, "O6": -1.31}, "mean_basin_volumes_Å3": {"Na": 7.8, "Yb": 11.7, "Ni": 8.8, "W": 8.6, "O": 12.5}}, "ground_state": {"method": "r²SCAN+U", "program": "our DFT code", "energy_above_hull_meV_per_atom": 19, "magnetic_order": "antiferromagnetic"}, "run_times": {"this_property": ["Our DFT code, r²SCAN+U single point with Bader charges, with its SCF unconverged (40 atoms, 96 k-points, spin-polarised): 32 min on 16 vCPUs (Intel Xeon).", "Our DFT code, r²SCAN+U single point with Bader charges (40 atoms, 96 k-points, spin-polarised): 24 min on 32 vCPUs (Intel Xeon).", "Together these used 21 vCPU-hours."]}}